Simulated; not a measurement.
{"formula": "KLi2AcBi2", "space_group": "P-3m1", "property": "Bader charges", "method": {"name": "r²SCAN+rVV10, with Bader's analysis of the density", "program": "our DFT code", "known_error": "In our tests on over 100 crystals, our DFT code's and VASP's mean charges of an element differed by 0.01 e in the median, and by about 0.3 e at most, in perchlorates, where our DFT code's match a calculation with all the electrons."}, "notes": ["A Bader charge is not an oxidation state: in a salt it's usually smaller, and in an alloy it also counts how the atoms share the space.", "Our own script averages the atoms' charges, and gives any maximum of the density on a bond between two like atoms of a non-metal or metalloid to those atoms.", "The values leave out spin–orbit coupling.", "The remaining notes are on the crystal's structure and ground state.", "Without spin–orbit coupling, the gap in r²SCAN+rVV10 of a compound of Pb, Bi or Po can be far wider than the real one, as it is in PbTe and Bi₂Te₃.", "With spin–orbit coupling a gap in r²SCAN+rVV10 is usually too narrow, so it needn't be nearer the real one than the gap without."], "values": {"mean_charges_e": {"K": 0.73, "Li": 0.86, "Ac": 1.69, "Bi": -2.07}, "mean_basin_volumes_Å3": {"K": 23.6, "Li": 4.5, "Ac": 29.6, "Bi": 62.7}}, "structure": {"cell": {"a": 4.893, "c": 9.051}, "sites": [["K", "1a", 0, 0, 0], ["Li", "2d", "1/3", "2/3", 0.237], ["Ac", "1b", 0, 0, 0.5], ["Bi", "2d", "1/3", "2/3", 0.7263]], "relaxed_in": "r²SCAN+rVV10", "starting_structure": "a calculated one from the Alexandria database"}, "ground_state": {"method": "r²SCAN+rVV10", "program": "our DFT code", "energy_above_hull_meV_per_atom": 0, "magnetic_order": "none"}, "run_times": {"this_property": ["Our DFT code, r²SCAN+rVV10 single point with Bader charges (6 atoms, 243 k-points): 25 s on 4 vCPUs (Intel Xeon)."]}}